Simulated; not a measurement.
{"title": "First ligand exchange, on α-quartz SiO₂(10-10) with 7.6 vicinal silanols per nm²: HfCl₄ binds at O–H and loses Cl as HCl", "sort": "first ligand exchange", "process": "Steps of this sort occur in a precursor's half-cycle of atomic layer deposition. These molecules and this surface are one of many combinations that were calculated for comparison, and need not be a working process.", "equation": "O–H* + HfCl₄ → O–HfCl₃* + HCl", "notation": "A star marks what is bound to the surface.", "surface": "α-quartz SiO₂(10-10) with 7.6 vicinal silanols per nm²", "molecules": ["HfCl₄, hafnium tetrachloride", "HCl, hydrogen chloride"], "series": [{"series": "on several surfaces: HfCl₄ binds at X–H and loses Cl as HCl", "what_changes": "the surface", "here": "α-quartz SiO₂(10-10) with 7.6 vicinal silanols per nm²"}, {"series": "on α-quartz SiO₂(10-10) with 7.6 vicinal silanols per nm²: MCl₄ binds at O–H and loses Cl as HCl", "what_changes": "the central atom M", "here": "Hf"}, {"series": "on α-quartz SiO₂(10-10) with 7.6 vicinal silanols per nm²: HfL₄ binds at O–H and loses L as HL", "what_changes": "the ligand L", "here": "Cl"}], "method": {"slab": "The slab was cut from the bulk crystal, with six planes of Si. Its lowest layers are held at the bulk's places, and their cut bonds are capped with OH. Its top was annealed with the learned potential PET-MAD-S 1.6, and r²SCAN+rVV10 then chose among several forms. The cell has r²SCAN+rVV10's own lattice constants. For this record DFT relaxed all but the 50 held atoms of the slab's 120 (Si₃₀H₂₀O₇₀), in a periodic cell of 11.12 by 11.80 Å at 85° (1.31 nm²) that is 27.5 Å high.", "dft": "Plane-wave PAW DFT in our DFT code, with a cutoff of 540 eV (around which the plane waves fade out), the Γ point alone, Gaussian smearing of 0.01 eV and a dipole correction. Each gas is one molecule in a box, at the same cutoff. Structures were converged on r²SCAN+rVV10's own forces, to 0.03 eV/Å unless a doubt says otherwise, by our optimiser, in which a learned potential only chooses the next point. Each energy is then a single point with a search for lower electronic states, magnetic ones included. The values in HSE06-D3(BJ), rev-vdW-DF2, RPBE and ωB97M-V are such single points on r²SCAN+rVV10's structures, and not those methods' own minima or saddles. RPBE has no dispersion term, so can put a state that dispersion binds, as it does a large adsorbed molecule, far too high.", "search": "Paths were searched with the potential PET-MAD (PET-MAD-S 1.6, learned from r²SCAN without spin), with D3(BJ) added. From 16 choices of reacting atoms it relaxed 199 poses with the bonds half made, tried to climb from 24 of them to saddles, and drove the bonds from 20 other starts, and found 22 paths, repeats included. The choices were of these sorts: at an OH bonded to one Si, with that group's own hydrogen; at an OH bonded to one Si, with the proton of a neighbour, an OH bonded to one Si; at an OH bonded to one Si, with that group's own hydrogen, from a start that also touches an OH bonded to one Si. A second learned potential made 150 further searches for saddles and relaxed 200 poses of the adsorbed gas. The path that is given began as the second potential's proposal. 9 of the lowest paths were then tried in DFT. The record gives one that runs downhill from the gas if there is one, and otherwise the lowest, preferring those without side reactions. Each saddle has a negative curvature in DFT, and was followed down on both sides. A lower path, or another reaction altogether, may exist. Any barrier between the gas and the path's start wasn't searched for in DFT.", "zero_point_terms": "They are harmonic, from the vibrations of 11 atoms at and around the reacting bonds, with all the others held. Each is for r²SCAN+rVV10's own states, and needn't suit a method whose value is between others.", "warnings": "The optimiser's points go through the program's interface for dynamics, which can warn of a trajectory's energy whenever the search jumps to an unrelated structure. A real change of electronic state at a given structure shows against its single point, and is then listed as a doubt."}, "known_errors": ["This sort of step missed our check against measurements. Against 4 measured apparent activation energies, of silanes with silica's OH and of water with Al–CH₃, with zero-point terms added, r²SCAN+rVV10 was off by 0.27 eV on average (31% of their mean size), and too low in 2. On the same structures the error was 0.26 eV (30%) in HSE06-D3(BJ), 0.28 eV (33%) in rev-vdW-DF2, 0.48 eV (56%) in RPBE. Of 5 differences over 0.3 eV between those cases, r²SCAN+rVV10 had the right sign in 3, and was off by 0.45 eV (55%) on average. One reference was measured in supercritical CO₂, and one is our slope through two measured rates. No barrier of a metal precursor, or on a nitride, was checked. As a rough test of energies, one molecule's ligand exchanges in r²SCAN+rVV10 released this share of a whole cycle's measured heat, which includes the film's condensation: 72% for Al₂O₃.", "In 97 random steps of this kind, searched with one potential, a second search with twice the tries found a path more than 0.1 eV lower, or one with no barrier, in 16, where barriers averaged 0.9 eV. Three slower ones hadn't ended, and neither search can find a mechanism that wasn't among its routes.", "On our structures, mostly of non-metals, VASP's single points repeated 133 of r²SCAN+rVV10's barriers to 0.008 eV on average (1% of their mean size), and 159 reaction energies to 0.012 eV (1%). A finer k-mesh moved such values by under 0.01 eV on average (under 1%), and by 0.17 eV at most.", "Energies are electronic ones, extrapolated to no smearing, with no zero-point, thermal or entropy terms and no spin–orbit coupling. They hold for this slab and coverage, and the slab's size wasn't varied for this case."], "doubts": ["Some of these results are doubtful; see the notes after them."], "reacting_bonds": {"site_and_mechanism": "at an OH bonded to one Si, with the proton of a neighbour, an OH bonded to one Si", "bonds_to_form": ["H106–Cl123", "Hf121–O111"], "bonds_to_break": ["O101–H106"], "pairs_that_the_search_drew_together": ["H116–O101"], "bonds_free_to_break_or_stay": ["Hf121–Cl123", "O111–H116"]}, "outcome": "One saddle was found on the path.", "values": [{"quantity": "barrier", "definition": "The energy of the saddle less that of the adsorbed complex. The path itself starts 0.06 eV above the latter, and no barrier between those two was calculated.", "eV": {"r²SCAN+rVV10": 0.74, "HSE06-D3(BJ)": 0.76, "rev-vdW-DF2": 0.71, "RPBE": 0.71, "ωB97M-V": 0.7}, "agreement": "The slab's 4 methods with dispersion span 0.06 eV, or 8% of r²SCAN+rVV10's value.", "zero_point_term_to_add_eV": {"r²SCAN+rVV10": -0.1}}, {"quantity": "saddle's energy from the gas", "definition": "The energy of the saddle less that of the reactants apart. It's negative where the saddle lies below the gas's level.", "eV": {"r²SCAN+rVV10": -0.27, "HSE06-D3(BJ)": -0.31, "rev-vdW-DF2": -0.07, "RPBE": 0.96, "ωB97M-V": -0.36}, "agreement": "The slab's 4 methods with dispersion agree on the sign, and span 0.29 eV, or 107% of r²SCAN+rVV10's value. RPBE, without dispersion, has the opposite sign to r²SCAN+rVV10.", "zero_point_term_to_add_eV": {"r²SCAN+rVV10": -0.09}}, {"quantity": "reverse barrier", "definition": "The energy of the saddle less that of the path's end.", "eV": {"r²SCAN+rVV10": 0.06, "HSE06-D3(BJ)": 0.09, "rev-vdW-DF2": 0.11, "RPBE": 0.18, "ωB97M-V": 0.02}, "agreement": "The slab's 4 methods with dispersion span 0.09 eV.", "zero_point_term_to_add_eV": {"r²SCAN+rVV10": -0.01}}, {"quantity": "largest rise", "definition": "Each method's own largest rise from one state to a later one, between the reactants and the products, among the states that it calculated. In r²SCAN+rVV10 it's from the adsorbed complex to the saddle.", "eV": {"r²SCAN+rVV10": 0.74, "HSE06-D3(BJ)": 0.76, "rev-vdW-DF2": 0.71, "RPBE": 0.96, "ωB97M-V": 0.7}, "agreement": "The slab's 4 methods with dispersion span 0.06 eV, or 8% of r²SCAN+rVV10's value.", "zero_point_term_to_add_eV": {"r²SCAN+rVV10": -0.1}}, {"quantity": "adsorption energy", "definition": "The energy of the adsorbed complex less that of the reactants apart. It's negative where the gas binds, before it reacts. Only places near the reacting sites were searched.", "eV": {"r²SCAN+rVV10": -1.02, "HSE06-D3(BJ)": -1.07, "rev-vdW-DF2": -0.78, "RPBE": 0.25, "ωB97M-V": -1.06}, "agreement": "The slab's 4 methods with dispersion agree on the sign, and span 0.29 eV, or 28% of r²SCAN+rVV10's value. RPBE, without dispersion, has the opposite sign to r²SCAN+rVV10.", "zero_point_term_to_add_eV": {"r²SCAN+rVV10": 0.01}}, {"quantity": "reaction energy", "definition": "The energy of the products apart less that of the reactants apart. It's negative where the step releases energy. The surface after was relaxed from this path's end, and may not be in its lowest form.", "eV": {"r²SCAN+rVV10": -0.37, "HSE06-D3(BJ)": -0.47, "rev-vdW-DF2": -0.23, "RPBE": 0.44, "ωB97M-V": -0.51}, "agreement": "The slab's 4 methods with dispersion agree on the sign, and span 0.28 eV, or 76% of r²SCAN+rVV10's value. RPBE, without dispersion, has the opposite sign to r²SCAN+rVV10.", "zero_point_term_to_add_eV": {"r²SCAN+rVV10": -0.13}}, {"quantity": "reaction energy to the lowest product found", "definition": "The same equation's energy, to the lowest product of a separate search over sites and conformers, which a learned potential proposed and DFT relaxed. No path to that product was calculated. This case's series take this value. Its route or site, before it relaxed: at an OH bonded to one Si, with that group's own hydrogen, from a start that also touches an OH bonded to one Si. In it O102 is bonded to Si67 and Hf121; O112 is bonded to H117, Si72 and Hf121; Hf121 is bonded to O102, Cl125, Cl122, O115, Cl124 and O112. It's the lower of the two in r²SCAN+rVV10, but in RPBE the product of the plain reaction energy lies lower.", "eV": {"r²SCAN+rVV10": -0.49, "HSE06-D3(BJ)": -0.55, "rev-vdW-DF2": -0.26, "RPBE": 0.62, "ωB97M-V": -0.69}, "agreement": "The slab's 4 methods with dispersion agree on the sign, and span 0.43 eV, or 88% of r²SCAN+rVV10's value. RPBE, without dispersion, has the opposite sign to r²SCAN+rVV10."}, {"quantity": "reaction energy before anything leaves", "definition": "The energy of the path's end less that of the reactants apart.", "eV": {"r²SCAN+rVV10": -0.33, "HSE06-D3(BJ)": -0.4, "rev-vdW-DF2": -0.18, "RPBE": 0.78, "ωB97M-V": -0.38}, "agreement": "The slab's 4 methods with dispersion agree on the sign, and span 0.22 eV, or 67% of r²SCAN+rVV10's value. RPBE, without dispersion, has the opposite sign to r²SCAN+rVV10.", "zero_point_term_to_add_eV": {"r²SCAN+rVV10": -0.08}}, {"quantity": "desorption energy of what leaves", "definition": "The energy of the products apart less that of the path's end. It includes the surface's relaxation afterwards, and no barrier to it was searched for.", "eV": {"r²SCAN+rVV10": -0.04, "HSE06-D3(BJ)": -0.07, "rev-vdW-DF2": -0.05, "RPBE": -0.34, "ωB97M-V": -0.13}, "agreement": "The slab's 4 methods with dispersion agree on the sign, and span 0.09 eV. RPBE, without dispersion, has the same sign as r²SCAN+rVV10.", "zero_point_term_to_add_eV": {"r²SCAN+rVV10": -0.05}}], "rate_constants": {"about": "log₁₀ of rates in s⁻¹ over one saddle at one site, by harmonic transition-state theory. Each takes its method's energies, and r²SCAN+rVV10's quantum vibrations of the atoms that the zero-point terms cover, with those under 50 cm⁻¹ raised to that. The spread is that of the methods with dispersion. It isn't the whole error, since tunnelling, other paths, anharmonic motion and the other atoms' entropy are left out. None is given where a barrier is too low for the theory, or from a molecule that the method binds by under 3kT. They haven't been checked against measurements, and aren't rates of growth or etching.", "tables": [{"of": "From the gas over the saddle. It's for a free site and an ideal gas at 1 Torr, and holds while adsorbed molecules mostly desorb again. None is given where they would mostly fill the site.", "rates": [{"celsius": 100, "log10_per_second": {"r²SCAN+rVV10": null, "HSE06-D3(BJ)": null, "rev-vdW-DF2": 2.6, "RPBE": -11.4, "ωB97M-V": null}}, {"celsius": 200, "log10_per_second": {"r²SCAN+rVV10": null, "HSE06-D3(BJ)": null, "rev-vdW-DF2": 2.4, "RPBE": -8.7, "ωB97M-V": null}}, {"celsius": 300, "log10_per_second": {"r²SCAN+rVV10": 4.0, "HSE06-D3(BJ)": 4.4, "rev-vdW-DF2": 2.3, "RPBE": -6.9, "ωB97M-V": null}}, {"celsius": 400, "log10_per_second": {"r²SCAN+rVV10": 3.7, "HSE06-D3(BJ)": 4.0, "rev-vdW-DF2": 2.2, "RPBE": -5.6, "ωB97M-V": 4.3}, "spread_in_decades": 2.1}]}, {"of": "From the adsorbed complex over the saddle. The molecule can desorb instead, so this doesn't rank gases by how readily they react.", "rates": [{"celsius": 100, "log10_per_second": {"r²SCAN+rVV10": 4.3, "HSE06-D3(BJ)": 4.1, "rev-vdW-DF2": 4.8, "RPBE": null, "ωB97M-V": 4.9}, "spread_in_decades": 0.8}, {"celsius": 200, "log10_per_second": {"r²SCAN+rVV10": 6.3, "HSE06-D3(BJ)": 6.1, "rev-vdW-DF2": 6.7, "RPBE": null, "ωB97M-V": 6.7}, "spread_in_decades": 0.6}, {"celsius": 300, "log10_per_second": {"r²SCAN+rVV10": 7.6, "HSE06-D3(BJ)": 7.4, "rev-vdW-DF2": 7.9, "RPBE": null, "ωB97M-V": 7.9}, "spread_in_decades": 0.5}, {"celsius": 400, "log10_per_second": {"r²SCAN+rVV10": 8.5, "HSE06-D3(BJ)": 8.3, "rev-vdW-DF2": 8.7, "RPBE": null, "ωB97M-V": 8.8}, "spread_in_decades": 0.5}]}]}, "states": {"about": "All of these are r²SCAN+rVV10's, unless a key names another method. An atom's number is its place in the cell, and a bonded neighbour is any atom within about 1.3 times the sum of the covalent radii, which at a saddle can be a mere contact. Energies count from the surface before the step, with any arriving gas far away. An imaginary wavenumber is from DFT's curvature along a direction that the optimiser's model gave, so its size is a lower limit. Stiff vibrations are the harmonic ones above 1300 cm⁻¹, of the atoms around the reacting bonds alone. A slab's gap and edges are those of the whole thin slab at its k-points, surface states and underside included, so they aren't the material's own. Where a molecule has no bound empty level, its LUMO is a state of its box. The dipole is the whole cell's, and is positive where its positive end is on top.", "in_order": [{"state": "the surface before the step", "is": "a minimum", "lengths_Å": {"O101–H106": 0.97, "H116–O101": 1.74, "O111–H116": 0.98}, "stiff_vibrations_per_cm": [3435, 3665], "bonded_neighbours_Å": {"O101": "H106 0.97, Si66 1.64", "H106": "O101 0.97", "O111": "H116 0.98, Si71 1.61", "H116": "O111 0.98"}, "bader_charges_e": {"O101": -1.46, "H106": 0.64, "O111": -1.49, "H116": 0.66}, "gap_eV": {"r²SCAN+rVV10": 6.46, "HSE06-D3(BJ)": 7.56}, "band_edges_from_the_vacuum_eV": {"r²SCAN+rVV10": {"highest_filled": -8.51, "lowest_empty": -2.05}, "HSE06-D3(BJ)": {"highest_filled": -9.41, "lowest_empty": -1.85}}, "dipole_e_Å": -0.24}, {"state": "the arriving gas", "is": "a molecule of HfCl₄", "lengths_Å": {"Hf121–Cl123": 2.3}, "bonded_neighbours_Å": {"Hf121": "Cl123 2.30, Cl122 2.30, Cl124 2.30, Cl125 2.30", "Cl123": "Hf121 2.30"}, "bader_charges_e": {"Hf121": 2.39, "Cl123": -0.6}, "homo_lumo_gap_eV": {"r²SCAN+rVV10": 5.88, "HSE06-D3(BJ)": 6.82}}, {"state": "the adsorbed complex", "is": "a minimum off the path, the lowest that was found with the gas whole, which may lie at another site", "energy_eV": -1.02, "lengths_Å": {"Hf121–Cl123": 2.32, "Hf121–O111": 2.29, "Cl122–H108": 2.14}, "stiff_vibrations_per_cm": [1342, 2829, 3706], "bonded_neighbours_Å": {"H108": "O103 0.97", "O111": "H116 1.01, Si71 1.65, Hf121 2.29", "Hf121": "O111 2.29, Cl125 2.32, Cl123 2.32, Cl124 2.35, Cl122 2.38", "Cl122": "Hf121 2.38", "Cl123": "Hf121 2.32"}, "bader_charges_e": {"H108": 0.63, "O111": -1.51, "Hf121": 2.47, "Cl122": -0.64, "Cl123": -0.59, "sum over the atoms from the gas": 0.0}, "gap_eV": {"r²SCAN+rVV10": 5.25, "HSE06-D3(BJ)": 6.22}, "dipole_e_Å": -0.64}, {"state": "the path's start", "is": "a minimum", "energy_eV": -0.96, "lengths_Å": {"H106–Cl123": 4.05, "Hf121–O111": 2.19, "O101–H106": 0.97, "H116–O101": 1.53, "Hf121–Cl123": 2.43, "O111–H116": 1.02}}, {"state": "the saddle", "is": "a saddle", "energy_eV": -0.27, "lengths_Å": {"H106–Cl123": 1.3, "Hf121–O111": 1.94, "O101–H106": 2.6, "H116–O101": 0.97, "Hf121–Cl123": 3.03, "O111–H116": 1.8}, "angles_deg": {"O101–H106–Cl123": 119, "Hf121–Cl123–H106": 115, "Cl123–Hf121–O111": 83, "H116–O111–Hf121": 114}, "imaginary_wavenumber_per_cm": 180, "stiff_vibrations_per_cm": [2764, 3625], "bonded_neighbours_Å": {"O101": "H116 0.97, Si66 1.61", "H106": "Cl123 1.30", "O111": "Si71 1.63, Hf121 1.94", "H116": "O101 0.97", "Hf121": "O111 1.94, Cl124 2.31, Cl125 2.31, Cl122 2.34, Cl123 3.03", "Cl123": "H106 1.30, Hf121 3.03"}, "bader_charges_e": {"O101": -1.48, "H106": 0.37, "O111": -1.48, "H116": 0.64, "Hf121": 2.48, "Cl123": -0.35}, "gap_eV": {"r²SCAN+rVV10": 5.46, "HSE06-D3(BJ)": 6.59}, "dipole_e_Å": -0.24}, {"state": "the path's end", "is": "a minimum", "energy_eV": -0.33, "lengths_Å": {"H106–Cl123": 1.32, "Hf121–O111": 1.94, "O101–H106": 3.73, "H116–O101": 0.97, "Hf121–Cl123": 3.6, "O111–H116": 1.82}, "stiff_vibrations_per_cm": [2357, 3656], "bonded_neighbours_Å": {"O101": "H116 0.97, Si66 1.61", "H106": "Cl123 1.32", "O111": "Si71 1.63, Hf121 1.94", "H116": "O101 0.97", "Hf121": "O111 1.94, Cl125 2.30, Cl124 2.30, Cl122 2.32", "Cl123": "H106 1.32"}, "bader_charges_e": {"O101": -1.48, "H106": 0.41, "O111": -1.48, "H116": 0.64, "Hf121": 2.48, "Cl123": -0.43}, "gap_eV": {"r²SCAN+rVV10": 5.53, "HSE06-D3(BJ)": 6.74}, "dipole_e_Å": -0.27}, {"state": "the surface after the step", "is": "a minimum", "lengths_Å": {"Hf121–O111": 1.91, "H116–O101": 0.98, "O111–H116": 3.22}, "stiff_vibrations_per_cm": [3486], "bonded_neighbours_Å": {"O101": "H116 0.98, Si66 1.67, Hf121 2.38", "O111": "Si71 1.60, Hf121 1.91", "H116": "O101 0.98", "Hf121": "O111 1.91, O101 2.38, Cl124 2.33, Cl125 2.34, Cl122 2.36"}, "bader_charges_e": {"O101": -1.47, "O111": -1.49, "H116": 0.65, "Hf121": 2.54}, "gap_eV": {"r²SCAN+rVV10": 5.47, "HSE06-D3(BJ)": 6.45}, "band_edges_from_the_vacuum_eV": {"r²SCAN+rVV10": {"highest_filled": -8.26, "lowest_empty": -2.79}, "HSE06-D3(BJ)": {"highest_filled": -8.88, "lowest_empty": -2.43}}, "dipole_e_Å": -0.55, "other_bonds_since_the_reactants": "O101–Hf121 formed"}, {"state": "the leaving gas", "is": "a molecule of HCl", "lengths_Å": {"H106–Cl123": 1.28}, "stiff_vibrations_per_cm": [2970], "bonded_neighbours_Å": {"H106": "Cl123 1.28", "Cl123": "H106 1.28"}, "bader_charges_e": {"H106": 0.29, "Cl123": -0.29}, "homo_lumo_gap_eV": {"r²SCAN+rVV10": 7.77, "HSE06-D3(BJ)": 8.29}}]}, "structures": {"about": "Positions in Å of the reacting groups and the atoms that hold them, with the vacuum along +z. The slab is periodic in its plane, so two bonded atoms may be printed a cell apart. The minima and saddles are r²SCAN+rVV10's.", "the path's start": "Si66 2.74 2.54 13.47; Si71 3.10 -1.80 13.60; O101 2.16 1.49 14.61; H106 1.25 1.61 14.94; O111 2.97 -0.90 15.00; H116 2.70 0.08 14.86; Hf121 3.57 -1.42 17.03; Cl122 5.47 -2.61 17.60; Cl123 4.75 0.68 16.76; Cl124 2.23 -3.36 16.58; Cl125 2.37 -0.73 18.87", "the saddle": "Si66 2.87 2.54 13.35; Si71 3.13 -1.80 13.64; O101 2.39 1.70 14.64; H106 4.47 2.10 16.16; O111 3.01 -0.96 15.03; H116 2.51 0.74 14.68; Hf121 3.19 -1.35 16.93; Cl122 5.32 -1.97 17.64; Cl123 4.93 1.12 16.88; Cl124 2.10 -3.38 17.04; Cl125 1.88 0.03 18.26", "the path's end": "Si66 2.83 2.52 13.37; Si71 3.13 -1.81 13.65; O101 2.24 1.66 14.59; H106 5.50 2.47 16.21; O111 3.01 -0.97 15.05; H116 2.45 0.72 14.70; Hf121 3.17 -1.41 16.93; Cl122 5.33 -1.98 17.53; Cl123 5.48 1.36 16.93; Cl124 1.96 -3.35 17.16; Cl125 2.17 0.21 18.23"}, "notes_on_the_results": {"doubts": ["Another proposed path, which might be lower, came to nothing in DFT. It reacted in another way first."]}, "run_times": ["search for the step's paths with the learned potential PET-MAD and D3(BJ) (125 atoms): 6,575 s on 16 vCPUs (AMD EPYC).", "first guesses at the step's saddles with the learned potential PET-MAD and D3(BJ) (125 atoms): 567 s on 16 vCPUs (AMD EPYC).", "searches for saddles and their ends with a learned potential, and not DFT, 3 runs (125 atoms): 9 to 166 s each on one shared H100.", "turning groups about their bonds, with no energies: 3 s on 4 vCPUs (AMD EPYC).", "relaxations with a learned potential, and not DFT, 2 runs (123 to 125 atoms): 15 to 39 s each on one shared H100.", "checks of the proposed structures with the learned potential PET-MAD and D3(BJ), 2 runs (125 atoms): 35 to 282 s each on 8 vCPUs (AMD EPYC, Intel Xeon).", "r²SCAN+rVV10 relaxation in our DFT code, with the learned potential PET-MAD choosing the steps, 10 runs (120 to 125 atoms): 32 to 236 s each on 16 vCPUs (AMD EPYC).", "r²SCAN+rVV10 single point in our DFT code, with a search for lower electronic states, 13 runs (120 to 125 atoms): 97 to 195 s each on 16 vCPUs (AMD EPYC, Intel Xeon).", "r²SCAN+rVV10 relaxation of a molecule in our DFT code, with the learned potential PET-MAD choosing the steps, 2 runs (2 to 5 atoms): 17 to 34 s each on 8 vCPUs (AMD EPYC).", "r²SCAN+rVV10 single point of a molecule in our DFT code, with a search for lower electronic states, 2 runs (2 to 5 atoms): 31 to 40 s each on 8 vCPUs (AMD EPYC, Intel Xeon).", "r²SCAN+rVV10 search for saddles and their ends in our DFT code, with the learned potential PET-MAD choosing the steps (125 atoms): 10,167 s on 16 vCPUs (Intel Xeon).", "search for the lowest product with the learned potential PET-MAD and D3(BJ) (125 atoms): 619 s on 16 vCPUs (AMD EPYC).", "rev-vdW-DF2 single point in our DFT code, with a search for lower electronic states, 2 runs (120 to 123 atoms): 36 to 70 s each on 16 vCPUs (AMD EPYC, Intel Xeon).", "RPBE single point in our DFT code, with a search for lower electronic states, 2 runs (120 to 123 atoms): 35 to 43 s each on 16 vCPUs (AMD EPYC).", "HSE06-D3(BJ) single point in our DFT code, with a search for lower electronic states, 2 runs (120 to 123 atoms): 16 to 17 s each on one H200.", "ωB97M-V single point in our DFT code, with a search for lower electronic states, 2 runs (120 to 123 atoms): 20 to 23 s each on one H200.", "rev-vdW-DF2 single point of a molecule in our DFT code, with a search for lower electronic states, 2 runs (2 to 5 atoms): 22 to 25 s each on 8 vCPUs (AMD EPYC, Intel Xeon).", "RPBE single point of a molecule in our DFT code, with a search for lower electronic states, 2 runs (2 to 5 atoms): 8 to 16 s each on 8 vCPUs (AMD EPYC, Intel Xeon).", "HSE06-D3(BJ) single point of a molecule in our DFT code, with a search for lower electronic states, 2 runs (2 to 5 atoms): 17 to 24 s each on 8 vCPUs (AMD EPYC).", "ωB97M-V single point of a molecule in our DFT code, with a search for lower electronic states, 2 runs (2 to 5 atoms): 49 to 76 s each on 8 vCPUs (AMD EPYC, Intel Xeon).", "rev-vdW-DF2 single points on 4 structures in our DFT code, with a search for lower electronic states (125 atoms): 208 s on 16 vCPUs (AMD EPYC).", "RPBE single points on 4 structures in our DFT code, with a search for lower electronic states (125 atoms): 157 s on 16 vCPUs (AMD EPYC).", "HSE06-D3(BJ) single points on 4 structures in our DFT code, with a search for lower electronic states (125 atoms): 63 s on one H200.", "ωB97M-V single points on 4 structures in our DFT code, with a search for lower electronic states (125 atoms): 116 s on one H200.", "r²SCAN+rVV10 force constants by finite differences in our DFT code, 5 runs (120 to 125 atoms): 462 to 797 s each on 16 vCPUs (AMD EPYC, Intel Xeon).", "r²SCAN+rVV10 force constants by finite differences in our DFT code, 2 runs (2 to 5 atoms): 50 to 82 s each on 8 vCPUs (AMD EPYC)."]}